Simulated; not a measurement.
{"formula": "C5H9ClI5N5O", "space_group": "P-1", "property": "relaxed structure and formation energy", "method": {"name": "r²SCAN+rVV10", "program": "dft", "known_error": "On molecular and organic crystals with hydrogen in our tests, none with a Hubbard U, it put 14 formation energies 0.1 eV per atom below their measured enthalpies, and made volumes 5% too small, on average. Its competing phases and elements may have used any of our builds. Put on one zero, their energies agreed within 0.13 meV per atom in nine of ten, but about one magnetic run in fifty ended in another state."}, "notes": ["The values with spin–orbit coupling rest on a further run, with no atom moved. All the others leave it out.", "The hull is built from a list of measured and predicted phases of these elements, in the same method. Most of those were relaxed by a learned potential and then loosely by DFT, which in a few left the potential's cell as it was.", "The formation energy leaves out zero-point energy, which matters with so much hydrogen, and in our tests those of compounds rich in N–H bonds lay 0.06 to 0.19 eV per atom below their measured enthalpies.", "An organic compound can lie far above the hull and still keep, since its bonds change only over high barriers.", "The groups are judged by their atoms' distances, and leave out bonds to metals.", "A label such as C1 counts that element's sites, in the structure's order.", "The formation energy is relative to graphite, H₂ molecules, O₂ molecules, N₂ molecules, solid I₂ and Cl₂ molecules.", "Our list of phases has no other structure of this formula, so none was compared.", "The gap in r²SCAN+rVV10 is typically 20 to 30% too narrow, by our tests.", "With spin–orbit coupling a gap in r²SCAN+rVV10 is usually too narrow, so it needn't be nearer the real one than the gap without."], "caution": "Some of these results are doubtful; see the notes after them.", "structure": {"cell": {"a": 8.062, "b": 10.394, "c": 10.572, "alpha": 102.66, "beta": 100.57, "gamma": 91.19}, "sites": [["C", "2i", 0.0268, 0.1886, 0.435], ["C", "2i", 0.0752, 0.3646, 0.358], ["C", "2i", 0.135, 0.2915, 0.2513], ["C", "2i", 0.1361, 0.1537, 0.2345], ["C", "2i", 0.1532, 0.4994, 0.2438], ["H", "2i", 0.0135, 0.8589, 0.4931], ["H", "2i", 0.0526, 0.5741, 0.4162], ["H", "2i", 0.0742, 0.0069, 0.323], ["H", "2i", 0.1748, 0.5898, 0.2132], ["H", "2i", 0.1747, 0.2256, 0.888], ["H", "2i", 0.1792, 0.9715, 0.1372], ["H", "2i", 0.2271, 0.1029, 0.0651], ["H", "2i", 0.2274, 0.3499, 0.0941], ["H", "2i", 0.3707, 0.2487, 0.9366], ["O", "2i", 0.2657, 0.24, 0.9671], ["N", "2i", 0.0194, 0.3168, 0.4518], ["N", "2i", 0.0825, 0.1101, 0.3338], ["N", "2i", 0.0879, 0.4937, 0.3501], ["N", "2i", 0.1833, 0.379, 0.1828], ["N", "2i", 0.1805, 0.0692, 0.1362], ["I", "2i", 0.2637, 0.6391, 0.9692], ["I", "2i", 0.3514, 0.8819, 0.8216], ["I", "2i", 0.3725, 0.4708, 0.741], ["I", "2i", 0.4237, 0.0669, 0.6789], ["I", "2i", 0.5, 0.2981, 0.527], ["Cl", "2i", 0.0553, 0.8135, 0.2498]], "relaxed_in": "r²SCAN+rVV10", "before_relaxation": {"source": "a measured one from the Crystallography Open Database", "space_group": "P-1", "cell": {"a": 8.248, "b": 10.423, "c": 10.705, "alpha": 103.08, "beta": 100.81, "gamma": 91.79}, "sites": [["C", "2i", 0.028, 0.1934, 0.4304], ["C", "2i", 0.0736, 0.3669, 0.3528], ["C", "2i", 0.13, 0.294, 0.2484], ["C", "2i", 0.1329, 0.1562, 0.2322], ["C", "2i", 0.1469, 0.5008, 0.2403], ["H", "2i", 0.006, 0.8461, 0.5081], ["H", "2i", 0.0571, 0.5613, 0.4], ["H", "2i", 0.0828, 0.0313, 0.3296], ["H", "2i", 0.1673, 0.5776, 0.2134], ["H", "2i", 0.168, 0.229, 0.896], ["H", "2i", 0.1735, 0.9891, 0.136], ["H", "2i", 0.2094, 0.0989, 0.0748], ["H", "2i", 0.2141, 0.3597, 0.1094], ["H", "2i", 0.351, 0.27, 0.933], ["O", "2i", 0.2607, 0.2429, 0.9643], ["N", "2i", 0.0197, 0.3209, 0.4482], ["N", "2i", 0.0812, 0.1141, 0.331], ["N", "2i", 0.0849, 0.4954, 0.346], ["N", "2i", 0.1747, 0.3801, 0.1797], ["N", "2i", 0.1769, 0.0718, 0.1369], ["I", "2i", 0.2706, 0.6407, 0.9693], ["I", "2i", 0.3558, 0.8789, 0.8182], ["I", "2i", 0.3768, 0.4703, 0.7389], ["I", "2i", 0.4238, 0.0607, 0.6804], ["I", "2i", 0.495, 0.3052, 0.5265], ["Cl", "2i", 0.0542, 0.8179, 0.2599]]}}, "values": {"formation_energy_eV_per_atom": -0.295, "energy_above_hull_meV_per_atom": 101, "cohesive_energy_eV_per_atom": 3.95, "band_gap_eV": 1.98, "gap_is_direct": false, "least_direct_gap_eV": 2.06, "density_g_per_cm3": 3.23, "volume_Å3_per_atom": 16.31, "magnetic_order": "none", "formation_energy_with_spin_orbit_eV_per_atom": -0.293, "band_gap_with_spin_orbit_eV": 1.76, "least_direct_gap_with_spin_orbit_eV": 1.86, "covalent_groups_of_non_metals_per_formula_unit": {"C5H7N5": 1, "H2O": 1, "I3": 1, "I2": 1}, "dimensions_of_bonding": 1, "is_polar": false, "nearest_neighbours_Å": {"H–O": 0.97, "H–N": 1.02, "C–H": 1.08, "C–N": 1.31, "H–Cl": 1.98, "I–I": 2.8}, "neighbours": {"C1 and C5": "1 H at 1.08 Å and 2 N at 1.31 to 1.35 Å (N–C–N 110 to 124°)", "C2 and C4": "2 N at 1.32 to 1.37 Å and 1 C at 1.39 to 1.40 Å", "C3": "1 N at 1.37 Å and 2 C at 1.39 and 1.40 Å", "H1 and H4": "1 C at 1.08 Å", "H2": "1 N at 1.05 Å, facing 1 N at 1.79 Å (N–H···N 167°)", "H3": "1 N at 1.05 Å, facing 1 Cl at 1.98 Å (N–H···Cl 164°)", "H5": "1 O at 0.99 Å, facing 1 Cl at 2.11 Å (O–H···Cl 167°)", "H6": "1 N at 1.02 Å, facing 1 Cl at 2.52 Å (N–H···Cl 139°)", "H7": "1 N at 1.02 Å, facing 1 O at 1.99 Å (N–H···O 153°)", "H8": "1 N at 1.05 Å, facing 1 O at 1.64 Å (N–H···O 153°)", "H9": "1 O at 0.97 Å, facing 1 I at 3.05 Å (O–H···I 142°)", "O": "2 H at 0.97 and 0.99 Å (106° apart)", "N1": "2 C at 1.31 and 1.34 Å (113° apart)", "N2, N3 and N4": "1 H at 1.05 Å and 2 C at 1.33 to 1.37 Å (C–N–C 108 to 124°)", "N5": "2 H at 1.02 Å (121° apart) and 1 C at 1.32 Å", "I1 and I5": "2 I (1 at 2.92 to 2.94 and 1 at 3.27 to 3.37 Å) (83 to 84° apart)", "I2 and I4": "2 I (1 at 2.80 and 1 at 3.27 to 3.37 Å) (175 to 176° apart)", "I3": "2 I at 2.92 and 2.94 Å (176° apart)", "Cl": "1 H at 1.98 Å"}, "lowest_mixture_of_other_formulas": [{"formula": "NH4I3", "space_group": "Pnma", "share_of_atoms": 0.385, "formation_energy_eV_per_atom": -0.387, "structure_is_from": "the Materials Project"}, {"formula": "NH4Cl", "space_group": "P-43m", "share_of_atoms": 0.231, "formation_energy_eV_per_atom": -0.706, "structure_is_from": "the Materials Project"}, {"formula": "C", "share_of_atoms": 0.173}, {"formula": "N2", "space_group": "P4_2/mnm", "share_of_atoms": 0.106, "formation_energy_eV_per_atom": -0.047, "structure_is_from": "the Materials Project"}, {"formula": "CO2", "space_group": "Pa-3", "share_of_atoms": 0.058, "formation_energy_eV_per_atom": -1.384, "structure_is_from": "the Materials Project"}, {"formula": "I2", "share_of_atoms": 0.048}], "energy_above_that_mixture_meV_per_atom": 101}, "measured": ["Measured at an unlisted temperature: a = 8.248 Å, b = 10.423 Å, c = 10.705 Å, α = 103.08°, β = 100.81° and γ = 91.79° (Cheng et al., New Journal of Chemistry, 2002; COD 7050954). The relaxed volume is 3.4% smaller. In the measured cell, the relaxed fractional coordinates put every atom but H within 0.11 Å of its measured place, and every H within 0.29 Å. A measured place of H is often rough, above all where it was found with X-rays, which hardly see H and put it too near the atom that it is bonded to.", "Measured: volume 16.88 Å³/atom (293 K, diffraction)."], "notes_on_the_results": {"notes": ["DFT reaches this structure both by itself and after a learned potential has taken the relaxation's first steps. No distortion of lower symmetry was looked for, except any that an order of spins or orbitals brings, so the crystal may be unstable against one.", "The strongest bonds, judged by their lengths, form chains, separate C₅H₇N₅ and H₂O groups and single Cl atoms, and the shortest contact between those is H–O at 1.64 Å. Between atoms other than H it is O–N at 2.62 Å.", "The relaxed crystal is itself among the listed phases, and the Materials Project or the COD lists a sample in its space group.", "No moments survive from a start with parallel spins.", "The band gap is indirect, from the zone-boundary point k = (0.5, −0.5, 0) to the zone-boundary point k = (0.5, 0, −0.5). The least direct gap lies at a point near k = (0.33, −0.46, 0.01). Here k is in the reciprocal axes of the conventional cell.", "Its band edges weren't searched for again with spin–orbit coupling, so its gap with that may be too wide."]}, "run_times": {"relaxation_and_ground_state": ["The learned potential PET-MAD, first guess at the structure, which DFT may not use (52 atoms): 33 s on 4 vCPUs (AMD EPYC).", "r²SCAN+rVV10 single point, 3 runs (52 atoms): from 17 s (8 k-points) to 38 s (12 k-points, spin-polarised) on 16 vCPUs (Intel Xeon), summing to 84 s.", "r²SCAN+rVV10 relaxation, 4 runs (52 atoms): from 17 s (12 k-points, 8 steps) to 2.2 min (12 k-points, 16 steps) on 16 vCPUs, summing to 4.0 min.", "r²SCAN+rVV10 single point with band energies, 4 runs (52 atoms, 12 k-points): from 22 s (bands at 60 k-points) to 1.8 min (bands at 95 k-points) on 16 vCPUs, summing to 3.7 min.", "r²SCAN+rVV10+SOC single point with band energies (52 atoms, 8 k-points, bands at 15 k-points): 67 s on 16 vCPUs (Intel Xeon).", "Together these used 2.8 vCPU-hours."]}}